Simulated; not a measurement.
{"formula": "AgCuZnSnTe4", "space_group": "I-4", "property": "point defect", "of": {"defect": "Zn on Cu's site"}, "method": {"name": "HSE06 supercell at one k-point, with the atoms held where r²SCAN+rVV10 left them after a search in PBEsol, and corrected for its size", "program": "VASP 6.6.1, with our DFT code for the band gap and the permittivities, and pydefect 0.10.1 for the correction", "known_error": "This sort of defect wasn't checked systematically, but donors' levels deeper than 0.1 eV were 0.3 eV from measured ones on average, and anion vacancies' 0.5 eV; those tests had no host whose gap r²SCAN closes."}, "notes": ["Charges from +1 to −1 were calculated, in a supercell of 48 atoms whose images lie 11.6 Å apart. There, at one mean-value k-point, away from Γ, VASP relaxed ten defect structures with PBEsol, and then, with r²SCAN+rVV10, the best at each charge that the defect held. A relaxation stops, often at its first step in the second functional, once it is predicted to gain under 4 meV more in the first or 8 meV in the second, and that gain is counted. One that runs out of steps may have up to 50 meV left. The size correction (after Kumagai and Oba) uses a static permittivity of 10.8 to 11.4 by axis, from our DFT code's perturbation theory with r²SCAN. That functional gives this crystal next to no gap, so the permittivity is a rough one, from a coarse k-mesh that avoids the points of high symmetry, and with the response to a field in HSE06.", "A shallow level's depth isn't the hybrid's own, since the model takes its mass and permittivity from the study in r²SCAN.", "The remaining notes are on the crystal's structure and ground state.", "r²SCAN+rVV10 puts Cu's and Ag's filled d levels too high, so such a compound's gap is typically 0.6 to 1.1 eV too narrow, and can close."], "caution": "Some of these results are doubtful; see the notes after them.", "structure": {"cell": {"a": 6.198, "c": 12.423}, "sites": [["Ag", "2a", 0, 0, 0], ["Cu", "2b", 0, 0, 0.5], ["Zn", "2c", 0, 0.5, 0.25], ["Sn", "2d", 0, 0.5, 0.75], ["Te", "8g", 0.2263, 0.2468, 0.3807]], "relaxed_in": "r²SCAN+rVV10", "starting_structure": "a calculated one from the Open Quantum Materials Database"}, "values": {"host_band_gap_eV": 0.44, "stable_charges": [1, 0], "transition_levels": [{"charges": "+1/0", "above_valence_band_eV": 0.44, "below_conduction_band_eV": 0.0, "kind": "shallow donor"}]}, "ground_state": {"method": "r²SCAN+rVV10", "program": "our DFT code", "energy_above_hull_meV_per_atom": 26, "magnetic_order": "none"}, "notes_on_the_results": {"notes": ["VASP then ran HSE06 on two of the defect's structures and on the perfect cell, with the atoms held. Those are the states that were stable in r²SCAN or might become so, and the hybrid hasn't tested any other charge. The valence-band top is the perfect cell's highest level, moved by r²SCAN's step from its k-point to the true top, and the gap of 0.4 eV is HSE06's by our DFT code. Spin–orbit coupling is left out, and may narrow that gap by up to a few tenths of an eV.", "As the Fermi level rises through the gap, the defect's charge goes from +1 to 0. (+1/0) is shallow: no deeper state of its electron was found, and a hydrogen-like model with a calculated band mass of 0.088 free-electron masses binds it by under 0.01 eV. No negative state was found to be stable in the gap.", "Counting from the valence-band top, the study from r²SCAN+rVV10's energies, in the same gap, has (+1/0) shallow, under 0.01 eV from the conduction-band bottom by a hydrogen-like model.", "At a charge of +1, it has 4 Te at 2.64 Å, where Cu had 4 Te at 2.55 Å.", "In HSE06 some of the charge is in a band at a charge of 0, so that state is left out.", "At a charge of −1 the extra electrons spread widely from each of the search's usual starting structures that settled in PBEsol, whose conduction band lies too low. So four distorted starting structures were relaxed again at a k-point where that band lies 0.23 eV higher. None gave a settled structure with those electrons localised in the gap. A DX centre isn't ruled out.", "These further numbers aren't settled. A state at a charge of 0 isn't counted, since some of the charge is in a band. If it is counted, then by HSE06's own states, at +1 and 0, (+1/0) lies 0.39 eV inside the conduction band. The energy of so spread an electron depends on the cell. At its one k-point, the perfect crystal's lowest empty level lies 0.63 eV above the conduction-band bottom, and the electron gains up to 0.09 eV by exchange with itself.", "With so narrow a gap in r²SCAN the bands are far from parabolic, so the band mass is rough, and so is a shallow level's depth. Only the nearest neighbours are listed, so longer bonds may be left out.", "In r²SCAN+rVV10 the crystal's bands meet or nearly do, so its step to the valence-band top is rough."]}, "run_times": {"this_property": ["Our DFT code, r²SCAN single point, 2 runs (8 atoms): 9 s (36 k-points) and 49 s (432 k-points) on 4 vCPUs (Intel Xeon).", "Our DFT code, r²SCAN single point with band energies, 3 runs (8 atoms): from 30 s (75 k-points, bands at 4 k-points) to 54 s (200 k-points, bands at 143 k-points) on 4 vCPUs, summing to 1.9 min.", "Our DFT code, r²SCAN single point with band energies (8 atoms, 200 k-points, bands at 476 k-points): 4 s on one H100 GPU.", "Our DFT code, HSE06 single point with band energies, 2 runs (8 atoms, 75 k-points): 65 s (bands at 3 k-points) and 1.9 min (bands at 2 k-points) on 16 vCPUs (AMD EPYC).", "Our DFT code, HSE06 single point (8 atoms, 75 k-points): 60 s on 16 vCPUs (Intel Xeon 6975P-C).", "Our DFT code, r²SCAN DFPT permittivity and Born charges with their ground state, stopped by an error (8 atoms, 32 k-points): 14 s on 16 vCPUs (AMD EPYC).", "Our DFT code, HSE06 DFPT permittivity and Born charges with their ground state (8 atoms, 32 k-points): 26 min on 16 vCPUs (Intel Xeon 6975P-C).", "Our DFT code, r²SCAN DFPT Γ-point phonons with their ground state (8 atoms, 32 k-points): 63 min on 4 vCPUs (Intel Xeon 6975P-C).", "pydefect, finite-size charge corrections, 11 runs: 2 to 3 s each on 4 vCPUs, summing to 25 s.", "Its runs, timed or not, include those on the perfect crystal, and the semilocal search for the defect's structures."]}}